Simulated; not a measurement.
{"material": "amorphous Hf₀.₇Sn₀.₃O₁.₇₁N₀.₁₉ on 4H-SiC", "family": "amorphous insulators on GaN and silicon carbide", "design": {"channel": "4H-SiC", "host": "Hf", "guest": "Sn", "share": 0.3, "nitrogen": 0.1}, "what": "band alignment of amorphous Hf₀.₇Sn₀.₃O₁.₇₁N₀.₁₉ on 4H-SiC(0001)", "method": "The line-up is the mean of 10 stacks in r²SCAN, and the insulator's edges are the median of 6 vibrating cells in dielectric-dependent PBE0. All were quenched with the learned potential PET-MAD. The channel's edges are HSE06's, with spin–orbit coupling. The code is our DFT code, but for the channel's lattice and spin–orbit shift and the permittivity, which are VASP's. The interfaces are abrupt, with no interlayer. A stack has a gap if r²SCAN gives it over 0.3 eV at its one k-point. The others are averaged in, and the barriers are unsound if they are the majority. The optical permittivity is from r²SCAN in VASP.", "check_against_measurements": {"summary": "Barriers for holes were compared with 18 photoemission values from three groups, mostly of simple oxides on GaN. A change of insulator within one group's values was 0.63 eV off, against 1.03 eV for predicting no change, but among the metal oxides alone it was hardly better than predicting no change. Barriers for electrons failed the same check (1.6 eV off, no better than no change), and oxynitrides, the interface's own dipole and the other properties are unchecked.", "properties": {"barrier for holes": {"bar": "missed, with an error in a change of 0.63 eV, where 0.5 was allowed and predicting no change gives 1.03", "least_change_taken_as_resolved": "0.65 eV"}}, "failed": {"barrier for electrons": "an error in a change of 1.63 eV, against a bar of 0.50 and 1.60 for predicting no change"}}, "known_limit": "Against 12 measured cases on GaN and SiC, ten of this method's conduction edges were within about 0.8 eV, as often high as low. MgO's was about 3 eV too low, and that of an oxide of Al and Ti 1.5 eV too high. So a change in the barrier for electrons between insulators was no better than predicting none.", "caveats": ["By our own rule, a cell is partly crystallised if its cations' strongest Bragg peak is over half a perfect crystal's. Glassy ones have 0.15 to 0.4 of it, and some lie between.", "The hybrid's gaps of these glasses can miss those of real films by about 2 eV either way. Silica's is 9.9 eV against a measured 8.9 (Afanas'ev and Stesmans, 2000), and MgO's barriers on GaN are 2.3 eV for holes and 0.1 for electrons, against a measured 1.2 and 2.8 (Supardan and colleagues, 2019)."], "against_photoemission": "This very pair wasn't compared. In the check's HfO₂ on 4H-SiC, the insulator's conduction edge over the channel's valence edge is 0.23 eV above one group's measured value, and the barrier for holes is 0.57 eV above one group's measured value. Nitrogen moves the valence edge, and this design may miss by another amount.", "percent_of_stacks_with_a_gap": 50.0, "channel_gap_ev": 3.137, "values": {"electron_barrier_ev": -0.401, "hole_barrier_ev": 1.653, "insulator_gap_ev": 4.389, "density_g_cm3": 7.992, "optical_permittivity": 4.22}, "standard_errors_of_sampling": {"electron_barrier_ev": 0.166, "hole_barrier_ev": 0.167, "insulator_gap_ev": 0.106, "density_g_cm3": 0.077, "optical_permittivity": 0.04}, "partly_crystallised_but_counted_with_the_rest": {"stacks": "2 of 10", "cells_of_the_glass": "0 of 6"}, "definitions": "The barrier for holes is the channel's valence edge less the insulator's, and that for electrons is the insulator's conduction edge less the channel's. By our own rule, the glass's valence edge passes over one filled level for every 20 anions, which in oxides usually puts it 0.2 to 0.7 eV under the highest, and with nitrogen can put it further. Its conduction edge passes over up to as many empty levels that are spread over fewer than ten atoms.", "run_times": ["r²SCAN and HSE06 on the channel's crystal in our DFT code (8 atoms): 8 s on 16 vCPUs (Intel Xeon).", "melt, quench and vibrations of the glass with PET-MAD, 6 runs (105 atoms): 1,561 to 1,660 s each on 4 vCPUs (AMD EPYC).", "r²SCAN relaxation of the glass in our DFT code, 6 runs (105 atoms): 185 to 897 s each on 16 vCPUs (AMD EPYC).", "levels of the glass in our DFT code, once with HSE06 and twice with dielectric-dependent PBE0, 6 runs (105 atoms): 459 to 906 s each on 16 vCPUs (AMD EPYC, Intel Xeon).", "melt and quench of the insulator on the channel with PET-MAD, 10 runs (275 atoms): 801 to 3,476 s each on 16 vCPUs (AMD EPYC, Intel Xeon).", "r²SCAN relaxation of the stack in our DFT code, 10 runs (371 atoms): 327 to 1,186 s each on 16 vCPUs (AMD EPYC, Intel Xeon)."]}